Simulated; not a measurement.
{"formula": "Bi(AsF6)F2", "space_group": "P2_1/m", "property": "electric field gradients and quadrupole couplings", "method": {"name": "r²SCAN+rVV10", "program": "dft", "known_error": "In our tests on 74 crystals, 83 quadrupole couplings of various elements lay typically 10% from the measured ones, and within 25% four times in five, though small ones can be far off."}, "notes": ["The gradients are for atoms at rest. Vzz is the tensor's principal value of largest size. A coupling is the size of eQVzz/h, for the isotope's tabulated quadrupole moment Q (Stone, IAEA, INDC(NDS)-0833, 2021, and for Bi arXiv:2503.19488). A site's number counts its element's sites in the structure's order. The gradients are calculated with harder PAW data than usual, which can change the gradients at elements other than Bi by about a tenth.", "Spin–orbit coupling is left out, which can move the gradients at and beside Bi. In our tests it moved some heavy elements' by next to nothing, and Bi's in Bi₂Se₃ by over half.", "The remaining notes are on the crystal's structure and ground state.", "Without spin–orbit coupling, the gap in r²SCAN+rVV10 of a compound of Pb, Bi or Po can be far wider than the real one, as it is in PbTe and Bi₂Te₃.", "With spin–orbit coupling a gap in r²SCAN+rVV10 is usually too narrow, so it needn't be nearer the real one than the gap without."], "structure": {"cell": {"a": 6.551, "b": 6.007, "c": 7.313, "beta": 109.21}, "sites": [["Bi", "2e", 0.0886, 0.25, 0.4008], ["As", "2e", 0.6837, 0.25, 0.8147], ["F", "2e", 0.4809, 0.25, 0.91], ["F", "2e", 0.5051, 0.25, 0.575], ["F", "2e", 0.8786, 0.25, 0.048], ["F", "2e", 0.9002, 0.25, 0.7224], ["F", "4f", 0.1824, 0.5163, 0.626], ["F", "4f", 0.3067, 0.0383, 0.1907]], "relaxed_in": "r²SCAN+rVV10", "starting_structure": "a guess, made by putting other elements into another crystal's structure, and relaxing or resizing it with learned potentials"}, "values": {"sites": {"Bi": {"Vzz_1e21_V_per_m2": 15.3, "asymmetry": 0.35, "Vzz_axis": "at 70° to its shortest bond (to F)", "isotope": "209Bi", "quadrupole_coupling_size_MHz": 156, "highest_NQR_line_MHz": 25.7}, "As": {"Vzz_1e21_V_per_m2": 5.01, "asymmetry": 0.55, "isotope": "75As", "quadrupole_coupling_size_MHz": 37.7, "highest_NQR_line_MHz": 19.8}, "F1": {"Vzz_1e21_V_per_m2": 21.7, "asymmetry": 0.02}, "F2": {"Vzz_1e21_V_per_m2": 19.2, "asymmetry": 0.1}, "F3": {"Vzz_1e21_V_per_m2": 20.1, "asymmetry": 0.04}, "F4": {"Vzz_1e21_V_per_m2": 18.6, "asymmetry": 0.1}, "F5": {"Vzz_1e21_V_per_m2": 8.9, "asymmetry": 0.5}, "F6": {"Vzz_1e21_V_per_m2": 19.1, "asymmetry": 0.11}}}, "ground_state": {"method": "r²SCAN+rVV10", "program": "dft", "energy_above_hull_meV_per_atom": 0, "magnetic_order": "none"}, "notes_on_the_results": {"notes": ["By Löwdin's projections, Bi's p orbital along the axis of Vzz holds 0.38 electrons, and the two across it 0.42 each on average. These counts move charge from anions to cations, so they compare only between sites with like neighbours, and to about 0.03 electron. In our tests an imbalance of under 0.2 electron followed the gradient poorly."]}, "run_times": {"this_property": ["r²SCAN+rVV10 single point with electric field gradients (20 atoms, 150 k-points, 800 eV cutoff): 26 s on 16 vCPUs (AMD EPYC).", "r²SCAN+rVV10 single point (20 atoms, 150 k-points): 15 s on 16 vCPUs (AMD EPYC).", "Together these used 11 vCPU-minutes."]}}